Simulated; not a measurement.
{"formula": "Co2RuZnN", "space_group": "P4/mmm", "property": "magnetic moments under pressure", "method": {"name": "r²SCAN, from cells of slightly less and more volume with the shape and atoms relaxed, at 0 K", "program": "dft", "known_error": "In our tests of r²SCAN on three strongly magnetic metals, the net moment's fall with pressure was within 12% of the measured one in two of them, but three times too small in YFe₂, and in 29 crystals whose d ln m/d ln V was 1 or more, another meta-GGA found no magnetic order in half, and typically differed by a factor of two in the rest."}, "notes": ["The remaining notes are on the crystal's structure and ground state.", "r²SCAN can give a metal moments that are too large, or that the real one lacks, and can choose the wrong order."], "structure": {"cell": {"a": 3.743, "c": 3.96}, "sites": [["Co", "2e", 0, 0.5, 0.5], ["Ru", "1a", 0, 0, 0], ["Zn", "1c", 0.5, 0.5, 0], ["N", "1b", 0, 0, 0.5]], "relaxed_in": "r²SCAN", "starting_structure": "a calculated one from the Alexandria database"}, "values": {"log_moment_slope_with_log_volume": 1.64, "hydrostatic_bulk_modulus_GPa": 224}, "ground_state": {"method": "r²SCAN", "program": "dft", "energy_above_hull_meV_per_atom": 48, "magnetic_order": "antiferromagnetic"}, "notes_on_the_results": {"notes": ["With 2% less and more volume (steps of 0.02 in ln V), and the shape and atoms relaxed, in the same magnetic order, the pressure changes by +4.70 and −4.25 GPa, which is a bulk modulus of 224 GPa. Each 1% of volume changes a by 0.35% and c by 0.29%.", "The integral of the spin density's size, which is 0.62 μB per atom, changes by −3.29% when squeezed and by +3.28% when stretched, so d ln m/d ln V is 1.64."]}, "run_times": {"this_property": ["r²SCAN relaxation in a fixed cell, 5 runs (10 atoms, 784 k-points, spin-polarised, 1 step): 9 to 21 s each on 16 vCPUs, summing to 72 s."]}}